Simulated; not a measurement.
{"formula": "IrV3O9", "space_group": "C2/c", "property": "point defect", "of": {"defect": "V vacancy", "site": ["V", "8f", 0.1221, 0.1002, 0.1814]}, "method": {"name": "r²SCAN supercell at one k-point, searched from several starting structures in PBEsol, corrected for its size, and set against HSE06's band edges", "program": "VASP 6.6.1, with our DFT code for the band edges and the permittivity, and pydefect 0.10.1 for the correction"}, "notes": ["The band edges are HSE06's, by our DFT code, 1.7 eV apart. Aligned by the mean electrostatic potential, HSE06's valence-band top lies 0.53 eV below r²SCAN's, and its conduction-band bottom 0.40 eV above r²SCAN's, whose gap is 0.73 eV with the supercell's settings. These values leave out spin–orbit coupling, which narrows the ground state's gap by 0.07 eV. Unless it is said below, a deep level stays put while those edges move, so its depth changes by that edge's shift.", "Each charge's spin was chosen at a k-point that splits degenerate levels, and in PBEsol unless another came close there, so a higher one may be the true one."], "caution": "Some of these results are doubtful; see the notes after them.", "values": {"stable_charges": null, "transition_levels": null, "formation_energy_with_fermi_level_at_valence_band_top_eV": null, "formation_energy_with_fermi_level_in_mid_gap_eV": null}, "structure": {"cell": {"a": 14.072, "b": 6.981, "c": 10.053, "beta": 126}, "sites": [["Ir", "4c", 0.25, 0.25, 0], ["V", "4e", 0, 0.4746, 0.25], ["V", "8f", 0.1221, 0.1002, 0.1814], ["O", "4a", 0, 0, 0], ["O", "8f", 0.0732, 0.327, 0.1953], ["O", "8f", 0.1026, 0.3922, 0.9095], ["O", "8f", 0.1619, 0.0392, 0.8418], ["O", "8f", 0.2314, 0.1254, 0.1613]], "relaxed_in": "r²SCAN", "starting_structure": "a calculated one from the Alexandria database"}, "ground_state": {"method": "r²SCAN", "program": "our DFT code", "energy_above_hull_meV_per_atom": 4, "magnetic_order": "none"}, "notes_on_the_results": {"notes": ["Charges from +1 to −5 were calculated, in a supercell of 78 atoms whose images lie 10.1 Å apart. There, at one mean-value k-point, away from Γ, VASP relaxed 58 defect structures with PBEsol, and then, with r²SCAN, the best at each charge that the defect held. A relaxation stops, often at its first step in the second functional, once it is predicted to gain under 4 meV more in the first or 8 meV in the second, and that gain is counted. One that runs out of steps may have up to 50 meV left. The size correction (after Kumagai and Oba) uses a static permittivity of 10.7 to 13.1 by axis. Of two sites it is on the one that is lowest at a charge of −5, by 0.30 eV in PBEsol. Its other charges were started only there, and on another site its levels may differ.", "The defect's levels aren't settled, since at a charge of −3 the whole cell rearranged. Started from the same rearrangement, the perfect supercell gains nothing that matters in PBEsol, so the rearrangement is the defect's own, and reaches too far for this cell.", "The study goes on without counting those runs of the defect, so none of the numbers below is settled. As the Fermi level rises through the gap, the defect's charge goes from 0 to −1. (0/−1) isn't settled: at a charge of 0, a further hole may well be held like the one before it, but this method can't show by how much. It isn't known whether the defect can turn positive.", "At a charge of −1, with two unpaired electrons and 89% of the atoms' spin on one O and one Ir, its 4 nearest O (at first 1.67 to 1.77 Å away) move by up to 0.6 Å outwards.", "Formation energy, not settled: 5.09 eV with the Fermi level in mid-gap (5.76 eV or less at the valence-band top and 4.25 eV at the conduction-band bottom), under the conditions of growth that favour the defect most, with a chemical potential, counted from the element at 0 K, of −5.16 eV for V, in equilibrium with solid V₂O₅ from our own calculations and solid V₆O₁₃ from the Materials Project. These energies put the crystal 4 meV per atom above its competing phases of other formulas, which is within the functional's error, so it is taken as level with them, which narrows the chemical potentials' range or fixes them.", "At a charge of +1, −1, −2, −3 and −4 at least one starting structure didn't settle, or rearranged the whole cell, and is left out. At a charge of −3 or above, the vacancy's holes can bond the anions around it in many ways. So further starting structures brought those anions together, or moved one towards the empty site. The most promising new structures, if any, were also relaxed in r²SCAN, and count where it finds them clearly lower. A still lower one isn't ruled out. Not every starting structure settled in the search for a distortion that traps a hole at a charge of −5, so a lower state at a charge of −4 may have been missed.", "These further numbers aren't settled. Another state at a charge of −3 isn't counted, since the whole cell rearranged. A state at a charge of −4 isn't counted, since some of the charge is in a band. If they are counted, then by r²SCAN's own states, at +1, 0, −1, −2, −3, −4 and −5, (0/−1) lies 1.70 eV inside the valence band, (−1/−3) lies 0.42 eV below the conduction-band bottom and (−3/−4) lies 0.29 eV below the conduction-band bottom. A carrier in a wide orbital is counted from its band edge there, and moves with it from r²SCAN to HSE06. The energy of so spread an electron depends on the cell. At its one k-point, the perfect crystal's lowest empty level lies 0.01 eV above the conduction-band bottom.", "The remaining notes are on the crystal's structure and ground state.", "In our tests on compounds of Rh, Ir, Pd, Pt or Au with oxygen or a halogen, so narrow a gap in r²SCAN was typically 45 to 65% narrower than HSE06's, which may itself be too wide."], "on_the_method": {"known_error": "This sort of defect wasn't checked systematically, but donors' levels deeper than 0.1 eV were 0.4 eV from measured ones on average, and anion vacancies' 0.6 eV; formation energies were 0.5 eV off for Schottky and Frenkel pairs, nearly all in halides, and a like calculation of neutral oxygen vacancies was 0.8 eV off."}}, "run_times": {"this_property": ["Our DFT code, r²SCAN single point (26 atoms, 30 k-points): 15 s on 4 vCPUs (Intel Xeon).", "Our DFT code, HSE06 single point with band energies (26 atoms, 45 k-points, bands at 3 k-points): 7.9 min on 16 vCPUs (Intel Xeon).", "Our DFT code, r²SCAN single point with band energies (26 atoms, 60 k-points, bands at 4 k-points): 13 s on 16 vCPUs (Intel Xeon).", "Our DFT code, r²SCAN DFPT Γ-point phonons, permittivity and Born charges with their ground state (26 atoms, 60 k-points, further k-points of its own for the field's response): 5.2 min on 16 vCPUs (Intel Xeon).", "pydefect, finite-size charge corrections, 64 runs: 2 to 4 s each on 4 vCPUs, summing to 2.6 min.", "Its runs, timed or not, include those on the perfect crystal, and any on an element, but not those behind its hull of competing phases."]}}